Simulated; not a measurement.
{"formula": "Ti6ZnSb", "space_group": "Pm-3", "property": "a calculation that gave no result", "of": {"calculation": "the spins' linear response", "settings": {"transition": "Néel", "functional": "r2SCAN"}}, "method": {"name": "the spins' linear response, for the crystal as relaxed in r²SCAN", "program": "dft"}, "notes": ["The remaining notes are on the crystal's structure and ground state.", "r²SCAN can give a metal moments that are too large, or that the real one lacks, and can choose the wrong order."], "caution": "The crystal's structure or ground state is in some doubt; see the notes after the results.", "structure": {"cell": {"a": 5.142}, "sites": [["Ti", "6f", 0.2437, 0, 0.5], ["Zn", "1a", 0, 0, 0], ["Sb", "1b", 0.5, 0.5, 0.5]], "relaxed_in": "r²SCAN", "starting_structure": "a calculated one from the Open Quantum Materials Database"}, "ground_state": {"method": "r²SCAN", "program": "dft", "energy_above_hull_meV_per_atom": 28, "magnetic_order": "antiferromagnetic", "kind_of_order_is_decided_in_this_method": false}, "notes_on_the_results": {"notes": ["The calculation in r²SCAN gave no ordering temperature. The response couldn't be completed, as happens where a moment dies on the finer mesh or the state is unstable, so there are no values.", "The remaining notes are on the crystal's structure and ground state.", "The magnetic order is undecided, since the lowest states are too close to rank with confidence.", "In its magnetic order, a distortion strains the crystal by up to 0.4%, which is averaged out in the structure that is given."]}, "run_times": {"this_calculation": ["r²SCAN single point (16 atoms, 54 k-points, spin-polarised, light settings): 28 s on 4 vCPUs (AMD EPYC).", "r²SCAN single point with exchange couplings, stopped by an error (16 atoms, 432 k-points, spin-polarised): 1.8 h on 16 vCPUs (AMD EPYC).", "Together these used 29 vCPU-hours."]}}